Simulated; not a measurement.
{"formula": "CaAu11Si", "space_group": "C2/m", "property": "orbital make-up of the electronic states", "method": {"name": "r²SCAN, with Löwdin's projections of the states", "program": "our DFT code", "known_error": "In our tests on 61 crystals, our DFT code and VASP agreed within 0.05 eV on a centre and 1 point on a share nine times in ten, but another choice of orbitals often changes a share by 10 to 60% of itself, and typically moves a centre by 0.1 eV, or by 0.3 for an early metal's d and 0.7 for a metal's p."}, "notes": ["Our DFT code projects the states on free atoms' orbitals, made orthogonal by Löwdin's method, and our own script averages over energy, so counts and shares are approximate.", "A shell's centre is the mean energy of the middle 80% of its filled states, over all its element's atoms, and its marks are the means around their 10% and 90% points. Its count includes its share of the bonds, so a formally empty shell has one too.", "Energies are from the Fermi level, and states are counted down to −12 eV, or −17 for Si 3p. A shell may have gaps between its marks, so its centre is a mean and needn't be a level. Weight in a distant band can pull a mark far out, and the centre too.", "Densities of states are of both spins, and are converged to about 5%, except beside narrow peaks and in dips. Those at the Fermi level are averaged over about 0.1 eV, so beside a steep edge they take in its tail.", "The empty d shell of Ca is projected on for the shares, and not for the counts.", "The d shell of Ca is wide enough to take in part of the neighbours' states, so its weight at the Fermi level can be too high.", "These states are calculated without spin–orbit coupling, which would split Au 5d."], "caution": "Some of these results are doubtful; see the notes after them.", "values": {"filled_shells": {"Au 5d": {"electrons_per_atom": 9.7, "centre_eV": -4.56, "lower_mark_eV": -6.5, "upper_mark_eV": -2.6}, "Si 3p": {"electrons_per_atom": 3.1, "centre_eV": -4.7, "lower_mark_eV": -7.9, "upper_mark_eV": -0.6}}, "states_at_the_fermi_level_per_eV_per_atom": 0.3, "mean_states_per_eV_per_atom_in_ranges_from_the_fermi_level": {"−1.5 to 0 eV": 0.29, "−0.3 to 0 eV": 0.28, "0 to 0.3 eV": 0.31, "0 to 1.5 eV": 0.3}, "shares_at_the_fermi_level_percent": {"Au 5d": 25, "Si 3p": 13, "Ca 3d": 7, "the rest": 55}, "states_at_the_fermi_level_per_eV_per_atom_of_its_element": {"Ca 3d": 0.27, "Au 5d": 0.087, "Si 3p": 0.5}}, "structure": {"cell": {"a": 5.481, "b": 13.649, "c": 6.799, "beta": 106.7}, "sites": [["Ca", "2a", 0, 0, 0], ["Au", "2c", 0, 0, 0.5], ["Au", "4e", 0.25, 0.25, 0], ["Au", "8j", 0.0638, 0.3959, 0.2232], ["Au", "8j", 0.1346, 0.176, 0.3506], ["Si", "2d", 0, 0.5, 0.5]], "relaxed_in": "r²SCAN", "starting_structure": "a calculated one from the Alexandria database"}, "ground_state": {"method": "r²SCAN", "program": "our DFT code", "energy_above_hull_meV_per_atom": 40, "magnetic_order": "none"}, "notes_on_the_results": {"notes": ["Within 1.5 eV of the Fermi level the density of states, per eV and atom and averaged over about 0.1 eV, is highest (0.36) at +1.25 eV. Within 1.5 eV of the Fermi level it is lowest (0.25) at −1.40 eV.", "The rest of the states lies in shells that aren't named, such as most elements' outer s, or in no orbital, as between the atoms. At the Fermi level it is so large that the named shells are a poor description. Most metals' empty p shells aren't projected on, so their neighbours' counts and shares take in part of that weight."]}, "run_times": {"this_property": ["Our DFT code, r²SCAN single point with density of states, 2 runs (13 atoms, 294 k-points, 1,960-point k-mesh for the density of states): 1.9 to 3.5 min each on 16 vCPUs (Intel Xeon).", "Of these, the runs added for the analysis of the shells (methods run: r²SCAN) used 31 vCPU-minutes.", "Of these, the runs added for the analysis of the Fermi level (methods run: r²SCAN) used 56 vCPU-minutes.", "A calculation may also rest on runs that weren't added for it."]}}